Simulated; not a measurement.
{"formula": "CsAgBiBr6", "space_group": "C2", "property": "refractive index and optical absorption", "method": {"name": "r²SCAN+rVV10 by independent particles, moved to HSE06's gap, without excitons, local fields, phonons or spin–orbit coupling", "program": "dft", "known_error": "We have no test on magnets, and in our tests on 54 other crystals with direct gaps over 1.2 eV, it missed the refractive index measured below the gap by 3% on average."}, "notes": ["Spin–orbit coupling, which is left out, narrows the band gap by an estimated 0.05 eV, and may move the onsets by as much.", "The onsets share the error of HSE06's gap. We have no test on such magnets, and in our tests on 44 magnetic insulators of 3d metals HSE06 missed the measured gap by 0.7 eV on average.", "The remaining notes are on the crystal's structure and ground state.", "Without a U, the gap in r²SCAN+rVV10 of a compound with moments on an open d shell can be several times too narrow.", "r²SCAN+rVV10 can choose the wrong magnetic order, or give one to a crystal that really has none."], "caution": "Some of these results are doubtful; see the notes after them.", "values": {"refractive_index_at_long_wavelengths": 2.06, "electronic_permittivity": 4.26, "refractive_index_at_589_nm": 2.49, "refractive_index_at_589_nm_by_polarisation": {"at 34° from a": 1.89, "at 38° from c": 2.57, "along b": 2.94}, "birefringence_at_long_wavelengths": 0.231, "birefringence_at_589_nm": 1.053, "abbe_number": null, "onset_of_direct_absorption_at_1_per_μm_eV": 1.32, "onset_above_band_gap_eV": 0.09, "onset_of_direct_absorption_at_10_per_μm_eV": 1.33, "direct_absorption_at_589_nm_per_μm": 11, "efficiency_of_an_ideal_solar_cell_0.5_μm_thick_by_direct_absorption_percent": 21.6}, "structure": {"cell": {"a": 7.554, "b": 12.047, "c": 7.843, "beta": 94.76}, "sites": [["Cs", "2a", 0, 0, 0], ["Ag", "2b", 0, 0.3124, 0.5], ["Bi", "2b", 0, 0.657, 0.5], ["Br", "4c", 0.1185, 0.465, 0.7141], ["Br", "4c", 0.1866, 0.793, 0.7373], ["Br", "4c", 0.1828, 0.1625, 0.682]], "relaxed_in": "r²SCAN+rVV10", "starting_structure": "a calculated one from the Alexandria database"}, "ground_state": {"method": "r²SCAN+rVV10", "program": "dft", "energy_above_hull_meV_per_atom": 82, "magnetic_order": "antiferromagnetic"}, "notes_on_the_results": {"notes": ["Every transition is moved up by 0.75 eV, which makes the least direct gap 1.32 eV, as in HSE06. The band gap in HSE06 is 1.22 eV, and without phonons nothing is absorbed between the two.", "The transition across r²SCAN+rVV10's least direct gap is weak: its Kane energy 2|p|²/m is 0.02 eV, as a mean over polarisations. No transition at that point up to 3.0 eV higher has a mean Kane energy of 1 eV. But absorption is strong just above that gap, so the transition across the least direct gap doesn't describe the edge.", "Up to 8 eV, the mean ε₂, smoothed by 0.1 eV, has 8 peaks, of which the lowest in energy and the most prominent are 0.67 at 1.6 eV, 2.5 at 3.3 eV, 5.1 at 4.9 eV and 5.9 at 5.9 eV.", "Light of 589 nm lies above the direct gap, so the index there is the real part of a complex one, which we haven't tested and which can change fast with the wavelength. The mean index doesn't rise from 656 nm to 486, where it is 2.21 and 1.87, so it has no Abbe number.", "Sunlight (AM1.5G) offers 38.8 mA/cm² above the band gap of 1.22 eV, of which a film 500 nm thick on a mirror, with no reflection at its front, absorbs 25.6 by direct transitions. With only the radiative loss of a perfect absorber with that gap, a film's efficiency would be 21.6%. That is as uncertain as the absorption near the edge.", "The shift exceeds the gap that it corrects, so the strength of the absorption near the edge is uncertain. Where that absorption is strong, the index is uncertain too, even at long wavelengths. In a magnet one shift for all transitions is crude, and those within an ion's own shell, which colour many such crystals, are missing. If p, d or f levels of Bi form a band edge, spin–orbit coupling mixes them, which can brighten a weak or forbidden transition, though not one that parity forbids."]}, "run_times": {"this_property": ["HSE06 single point with band energies (18 atoms, 12 k-points, bands at 4 k-points, spin-polarised): 65 s on 32 vCPUs (Intel Xeon).", "r²SCAN+rVV10 single point with independent-particle optics (18 atoms, 72 k-points, 36-point k-mesh for the optics, 204 bands, k·p interpolation between the k-points, spin-polarised): 2.4 min on 16 vCPUs (Intel Xeon).", "r²SCAN+rVV10 single point with independent-particle optics (18 atoms, 72 k-points, 1 k-point for the optics, 32 empty bands, spin-polarised): 48 s on 16 vCPUs (AMD EPYC).", "Together these used 86 vCPU-minutes."]}}